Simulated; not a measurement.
{"step": "OC(O)CFO* → OC(O)CO* + F*", "face": "Cu(111)", "about": "Part of a network of reactions for the thermal atomic layer deposition of Cu on itself. The slab was cut from the crystal at rev-vdW-DF2's lattice (a = 3.608 Å), and is 6.2 Å thick, with its lowest 50% of atoms held. In rev-vdW-DF2's tests of this slab with Cl, CO and an adatom, a finer k-mesh than the energies' moved an energy of adsorption by up to 0.02 eV (1.4%), a wider cell (where the site was the same) by 0.03 eV (2.2%), and more held layers by 0.04 eV (3.0%), where the percentages are of those energies' mean size.", "method": "Plane-wave PAW DFT in our DFT code. rev-vdW-DF2 made the structures and vibrations, from starts that learned potentials proposed, and r²SCAN+rVV10, optB88-vdW and RPBE are single points on those structures. optB88-vdW is close kin to rev-vdW-DF2, so their agreement shows little, and RPBE has no dispersion, so it binds large fragments too weakly. A star marks what is adsorbed. Each fragment is alone in its cell on a clean face, where a film that grows is crowded and rough. Energies are electronic, with no zero-point energy unless they say so. The slab is Cu64, with its lowest 32 atoms held, in a cell of 0.90 nm² by 25 Å, with a dipole correction. Its k-mesh is 2×2 shifted for structures and 4×4 shifted for energies, which are extrapolated from a Gaussian smearing of 0.2 eV. Each energy had a search for lower electronic states. rev-vdW-DF2's also tested for a magnet, and the other methods have spin only where it found one. Wavenumbers are with the slab held still, so by the reduced mass the stretch of a bond to one of its atoms is too low, by up to about half where that atom is much the lighter. Reactants and products are each at their lowest found, and apart, from runs that aren't among those timed here. Atoms count as bonded within 1.22 times the sum of their covalent radii plus 0.1 Å, and hollows of different stacking aren't told apart.", "search": "The learned potential PET-MAD began 18 scans and 40 guesses with the bonds half made, and refined the lowest, which it also tried at 24 other places. Another learned potential climbed from 32 copies of the lowest tops. DFT tried 4 of the lowest paths, and a lower one may exist. Moves between sites and conformers are taken to be faster than the step. One calculator jumped between all these structures, which is the likely cause of any warning on its trajectory's energy.", "known_errors": ["Against 15 barriers of small molecules on Ru, Rh, Ir and NiAl, derived from measurements (three are those of functionals that match molecular beams, one of them RPBE), the mean absolute error was 0.41 eV (46% of the mean size) in rev-vdW-DF2, 0.50 (55%) in r²SCAN+rVV10, 0.35 (39%) in optB88-vdW and 0.16 (18%) in RPBE. On average rev-vdW-DF2 put the 7 from the gas 0.56 eV (77%) too low, the 5 splittings on the surface 0.29 eV (31%) too low and the 3 recombinations 0.28 eV (22%) too high. In rev-vdW-DF2, 29 differences between them of over 0.2 eV (0.87 on average) were 58% off, and 86% had the right sign. So rev-vdW-DF2 missed our pass mark (0.2 eV and 25%, with differences under 50% off and 85% right in sign). RPBE met it. Trends between faces are barely tested. No measured case had a halogen, a precursor or a large ligand, or was on Mo or a silicide.", "A random 162 steps were searched again on PET-MAD alone, about three times as hard and from another seed. In rev-vdW-DF2 its top was over 0.1 eV lower (about 14% of a typical barrier) in 24, and that much higher in 11. Only 10 of the lower ones were converged saddles that lead to the products, and those were at most 0.5 eV lower.", "As a test of the program alone, VASP made r²SCAN+rVV10 single points on the same structures for 1099 steps of smaller fragments without spin. Its barriers differed from our DFT code's by a mean 0.004 eV (0.6% of their mean size), and by at most 0.03."], "outcome": "The top is a saddle that was converged on DFT's forces, with a negative curvature along its mode. DFT relaxations from its two sides gave the structures before and after it. Those could stop at 0.05 eV/Å, so either may be a shelf and no true minimum.", "top_above_the_reactants_eV": {"rev-vdW-DF2": 1.07, "r²SCAN+rVV10": 0.92, "optB88-vdW": 1.03, "RPBE": 1.55, "range": "0.63 eV, 55% of their mean size (0.15 eV without RPBE)"}, "reaction_energy_eV": {"rev-vdW-DF2": 0.54, "r²SCAN+rVV10": 0.22, "optB88-vdW": 0.51, "RPBE": 1.02, "range": "0.80 eV, 140% of their mean size (0.32 eV without RPBE)", "signs": "agree"}, "rates": {"about": "By transition-state theory, at kT/h over the highest in free energy of the top and the two sides, with no tunnelling, diffusion or count of equivalent paths. Where two fragments meet, a constant is per site, and is to be multiplied by both coverages. The adsorbate's atoms vibrate harmonically on a rigid slab, with imaginary modes and those under 50 cm⁻¹ raised to that, which understates the entropy of what is loosely bound.", "°C": [200, 300, 400], "forward": {"rev-vdW-DF2_zero_point_change_to_the_top_eV": -0.1, "rev-vdW-DF2_prefactor_over_the_top_at_300_°C_per_s": "1.9e+12", "log10_rate_constant_per_s": {"rev-vdW-DF2": [1.9, 3.8, 5.1], "r²SCAN+rVV10": [3.5, 5.1, 6.3], "optB88-vdW": [2.3, 4.1, 5.4], "RPBE": [-3.2, -0.5, 1.5], "range": [6.7, 5.6, 4.8], "range_without_RPBE": [1.6, 1.3, 1.2]}}, "backward": {"rev-vdW-DF2_zero_point_change_to_the_top_eV": 0.0, "rev-vdW-DF2_prefactor_over_the_top_at_300_°C_per_s": "3.2e+12", "log10_rate_constant_per_s": {"rev-vdW-DF2": [6.9, 7.9, 8.6], "r²SCAN+rVV10": [5.1, 6.4, 7.3], "optB88-vdW": [6.9, 7.9, 8.6], "RPBE": [6.9, 7.9, 8.6], "range": [1.8, 1.5, 1.3], "range_without_RPBE": [1.8, 1.5, 1.3]}}}, "in_rev-vdW-DF2": {"apart": {"OC(O)CFO*": "O to 1 Cu (×2)", "F*": "F to 3 Cu", "OC(O)CO*": "C to 1 Cu; O to 1 Cu (×2)"}, "along_the_path": {"before": {"eV_against_the_top_on_the_structures_mesh": -1.03, "parting_C4–F6_Å": 1.36, "bonded": "O to 1 Cu (×2)"}, "top": {"eV_against_the_top_on_the_structures_mesh": 0.0, "parting_C4–F6_Å": 1.85, "bonded": "O to 1 Cu (×2); C to 1 Cu; F to 1 Cu"}, "after": {"eV_against_the_top_on_the_structures_mesh": -0.47, "parting_C4–F6_Å": 3.18, "bonded": "O to 1 Cu (×2); C to 1 Cu; F to 3 Cu"}}, "at_the_top": {"bonds_to_the_slab_Å": {"O1–Cu(s)": [2.08], "O3–Cu(s)": [2.06], "C4–Cu(s)": [2.16], "F6–Cu(s)": [2.01]}, "own_bonds_Å": {"O1–C2": 1.26, "C2–O3": 1.25, "C2–C4": 1.6, "C4–O5": 1.18}, "bader_charge_e": -1.11, "bader_charges_e": {"O1": -1.11, "C2": 1.69, "O3": -1.11, "C4": 1.08, "O5": -1.05, "F6": -0.61}, "work_function_eV": {"clean": 5.02, "with_it": 5.71}, "d_band_centre_of_the_bonded_atoms_when_clean_eV": -2.44, "largest_move_of_a_slab_atom_Å": 0.1, "wavenumbers_cm-1": "187i 51 62 81 124 204 217 220 255 327 359 485 576 652 689 1157 1574 1805", "structure_Å": "O1 0.00 0.00 2.12; C2 -0.18 -1.24 2.14; O3 -1.23 -1.92 2.06; C4 1.20 -2.04 2.17; O5 2.10 -2.00 2.93; F6 0.73 -3.81 1.89; Cu(s) 0.05 0.29 0.06; Cu(s) -1.33 -2.03 0.01; Cu(s) 1.38 -1.97 0.02; Cu(s) 0.03 -4.24 0.05"}}, "run_times": ["a search for a fragment's poses with the learned potential PET-MAD (70 atoms): 1,125 s on 16 vCPUs (Intel Xeon).", "a search for a step's saddles with the learned potential PET-MAD (70 atoms): 1,405 s on 16 vCPUs (AMD EPYC).", "rev-vdW-DF2 search for a saddle and its ends in our DFT code, with the learned potential PET-MAD choosing the steps, 2 runs (70 atoms): 1,205 to 1,820 s each on 16 vCPUs (AMD EPYC, Intel Xeon).", "rev-vdW-DF2 relaxation of a slab in our DFT code (64 atoms): 33 s on 16 vCPUs (AMD EPYC).", "rev-vdW-DF2 single point on a slab in our DFT code, with a search for lower electronic states, 3 runs (64 to 70 atoms): 22 to 443 s each on 16 vCPUs (AMD EPYC).", "r²SCAN+rVV10 single point on a slab in our DFT code, with a search for lower electronic states, 2 runs (64 to 70 atoms): 210 to 399 s each on 16 vCPUs (AMD EPYC, Intel Xeon).", "optB88-vdW single point on a slab in our DFT code, with a search for lower electronic states, 2 runs (64 to 70 atoms): 73 to 88 s each on 16 vCPUs (Intel Xeon).", "RPBE single point on a slab in our DFT code, with a search for lower electronic states, 2 runs (64 to 70 atoms): 50 to 80 s each on 16 vCPUs (AMD EPYC).", "searches for saddles and their ends with a learned potential, and not DFT (70 atoms): 33 s on one shared H100.", "rev-vdW-DF2 force constants of an adsorbate by finite differences in our DFT code (70 atoms): 412 s on 16 vCPUs (AMD EPYC)."]}